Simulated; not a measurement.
{"formula": "PbO", "space_group": "P4/nmm", "property": "relaxed structure and ground state", "method": {"name": "BLYP", "program": "dft", "in_general": "The crystal is relaxed with density functional theory in a plane-wave PAW code, using BLYP, a GGA functional, with spin. DFT starts from a learned potential's guess (PET-MAD or PET-OMat) where that lies near the starting structure, and from the starting structure too where the guess goes far. A few collinear magnetic orders are tried wherever a moment survives, and the relaxation keeps the starting symmetry unless such an order lowers it. All this is at 0 K, for perfectly ordered crystals, without zero-point energy, spin–orbit coupling, a Hubbard U or long-range dispersion forces.", "caveats": ["Spin–orbit coupling, which is left out, may narrow this gap. In our tests on 186 insulators with lead, pooled over methods from PBE and r²SCAN to hybrids and G₀W₀, it took 0.3 eV off the gap in the median, and up to 1.4."]}, "caution": "Some of these results are doubtful; see the notes after them.", "structure": {"origin_choice": 2, "cell": {"a": 4.126, "c": 11.361}, "sites": [["Pb", "2c", 0.25, 0.25, 0.105], ["O", "2a", 0.75, 0.25, 0]], "relaxed_in": "BLYP", "starting_structure": "a measured one from the Crystallography Open Database", "before_relaxation": {"space_group": "P4/nmm", "origin_choice": 2, "cell": {"a": 3.974, "c": 5.022}, "sites": [["Pb", "2c", 0.25, 0.25, 0.2356], ["O", "2a", 0.75, 0.25, 0]]}}, "values": {"volume_Å3_per_atom": 48.34, "density_g_per_cm3": 3.83, "formation_energy_eV_per_atom": -1.216, "band_gap_eV": 2.29, "least_direct_gap_eV": 2.29, "magnetic_order": "none"}, "measured": ["The calculation began from the structure of COD 9012701 (Boher et al., Journal of Solid State Chemistry, 1985, doi:10.1016/0022-4596(85)90197-5)."], "notes_on_the_results": {"notes": ["Relaxed PbO: space group P4/nmm, 4 atoms in the primitive cell, 48.34 Å³ per atom, 3.83 g/cm³", "Neighbours: Pb has 4 O at 2.38 Å [PbO₄, all to one side, with angles of 75 and 120°]. O has 4 Pb at 2.38 Å. The shortest Pb–Pb distance is 3.77 Å.", "The strongest bonds, judged by their lengths, form layers.", "DFT ends in this structure from a learned potential's guess, which lay near the starting structure.", "Formation energy: −1.216 eV per atom, from fcc Pb (space group Fm-3m) and O₂ molecules.", "Magnetism: no moments survive from a start with parallel spins.", "Band gap (BLYP): 2.29 eV, direct, at Z. The valence bands are as high at Γ, to within 0.01 eV. Spin–orbit coupling, which is left out, may narrow this gap. In our tests on 186 insulators with lead, pooled over methods from PBE and r²SCAN to hybrids and G₀W₀, it took 0.3 eV off the gap in the median, and up to 1.4."], "on_the_method": {"caveats": ["Its layers, chains or molecules are all but unbound in this functional, so its volume probably depends on where the relaxation stopped."]}}, "run_times": {"this_calculation": ["BLYP single point (4 atoms, 96 k-points, spin-polarised): 4 s on 4 vCPUs (AMD EPYC).", "BLYP relaxation, unconverged, 2 runs (4 atoms, 30 steps): 53 s (96 k-points) and 55 s (256 k-points) on 4 vCPUs.", "BLYP relaxation, 3 runs (4 atoms): from 2 s (64 k-points, 2 steps) to 30 s (64 k-points, 19 steps) on 4 vCPUs, summing to 41 s.", "BLYP single point with band energies, 2 runs (4 atoms, 50 k-points): 2 s (bands at 40 k-points) and 5 s (bands at 8 k-points) on 4 vCPUs.", "Together these used 11 vCPU-minutes."]}}